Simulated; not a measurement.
{"what": "One Xe atom of 14.3 eV hits bare Pt(111), at 45° from the normal, as an ion from a plasma would", "aimed_at": "point 14 of an evenly scattered sequence, travelling at 250° from the x axis", "series": "Other records change one of the energy, the projectile, the angle, the aim and the surface.", "method": "Born–Oppenheimer dynamics on r²SCAN forces from plane-wave PAW DFT in VASP, at a cutoff of 400 eV, with the PAW files Pt and Xe_GW, the Γ point, Gaussian smearing of 0.2 eV and no dipole correction. Our script moved the atoms by velocity Verlet, with a varying time step. The slab was relaxed in r²SCAN, to forces of 0.02 eV/Å, and starts at rest, with no thermal or zero-point motion. The Xe arrives as a neutral atom with 14.3 eV far from the surface, and stands for an ion that has been neutralised on its way in. The atoms at the slab's back are on weak springs, with friction and a mass of at least 16 daltons, so that they take up the shock as a deep solid would. Atoms over 5.5 Å to the side of the first contact have a weaker friction, which takes up what would have spread sideways, unless the projectile has touched them or they're off their sites. Spin-polarised states are tried as atoms come loose, but only for H and for those with two or more unpaired electrons when free, and not always for fast ones, which can be taken out from 1 Å beyond a bond's length. If a trial's state is lower, and the atom or group that gains the moment is loose, that gets the difference back as motion, having been pulled back by too high a state. Otherwise the difference is lost. Whatever comes clear of the slab is taken out of the cell, and its energy is corrected for the rest of its way by calculating it and the slab apart. The run ends 60 fs after the last atom had 1 eV or was on its way out, or at a limit of time or steps. It goes on for up to 510 fs after the hardest collision while a halogen, or a projectile heavier than He, is driven in and most of the energy is potential, since it may then rebound. If a bond has changed, an atom other than H is over 2 Å from its place, or the slab has gained or lost an atom, it's then relaxed with its back held, which is a sudden quench.", "surface": "The slab was cut from the bulk crystal, with 5 atomic layers. The lowest 2 are held at the bulk's places. For this impact it was repeated sideways, to 2.33 times the area. The cell is Pt₁₄₀, over 187 Å², and 9.0 Å thick. Here only 28 atoms count as its back, and the rest are free.", "known_errors": "This is one trajectory, and no yield or mean. The first collision changes smoothly with the aim and the energy, but what leaves and what damage stays can change wholly with a shift of a few tenths of an Å, as a real surface's vibrations would bring. The surface is undamaged, where one under a plasma is soon disordered. The electrons stay in their ground state, so an ion's neutralisation energy and any heating of the electrons are left out. The usual cells' sizes and frictions were tested with the learned potential NEP89 and a ZBL repulsion, on 780 impacts of Ar at 25 to 75 eV on 13 surfaces, against cells of about 800 to 1,500 atoms, which for the amorphous ones were wider but no deeper. The projectile's fate was the same in 97%, and the energy that it kept differed by a mean 0.4% of the impact's. Where either cell lost an atom off its top, both lost as many in about 70%. The counts of broken bonds differed by 28% of their mean. In r²SCAN this method passed our check against measured scattering and trapping of noble gases on Pt and W, which doesn't test damage or sputtering. For Xe of 4 to 14 eV on Pt(111), the 89 of 96 trajectories that left at the measured angles lost a mean 47% of their energy, against 53% measured at 800 K (Rettner, Barker and Bethune, Phys. Rev. Lett. 67, 2183 (1991), read off a later replot). Their mean error was 11% of the loss, and 34% of its larger changes, of which 94% had the right sign. That met the mark that we had set beforehand. Of He atoms of 8, 15 and 25 eV on W(100), in a narrower cell of 64 atoms with the c(2×2) reconstruction, 0 of 32, 4 of 32, 9 of 32 weren't reflected, which a thin slab and a short run overstate, against 1%, 6%, 20% measured (van Gorkum and Kornelsen, Radiat. Eff. 52, 25 (1980)). That met the mark that we had set beforehand.", "depths": "Depths count down from the host's top, which is the highest atom of its own elements in the slab at rest, outside any loose molecule, and are negative above that. Bonds are judged by distance.", "first_atoms_near_the_line_of_flight_in_r²SCAN": [{"atom": "Pt", "depth_Å": 0.0, "off_the_line_by_Å": 1.31, "bonded_to": "9 Pt", "its_shortest_bond_Å": 2.77, "Bader_charge_e": -0.05}, {"atom": "Pt", "depth_Å": 0.0, "off_the_line_by_Å": 1.61, "bonded_to": "9 Pt", "its_shortest_bond_Å": 2.77, "Bader_charge_e": -0.05}, {"atom": "Pt", "depth_Å": 0.0, "off_the_line_by_Å": 1.22, "bonded_to": "9 Pt", "its_shortest_bond_Å": 2.77, "Bader_charge_e": -0.05}, {"atom": "Pt", "depth_Å": 2.33, "off_the_line_by_Å": 1.85, "bonded_to": "12 Pt", "its_shortest_bond_Å": 2.77, "Bader_charge_e": 0.04}], "outcome_in_r²SCAN": "The Xe is reflected, and keeps 7.86 eV (54.9% of its energy). Nothing else leaves within 343 fs. No bond is left broken or new.", "the_trajectory_in_r²SCAN": {"fs": 343, "steps": 92, "the_projectile's_greatest_depth_Å": -1.52, "its_closest_approaches_Å": {"Pt": 2.08}, "what_came_clear": [{"what": "Xe", "through": "the top", "clear_after_fs": 284, "kinetic_energy_far_away_eV": 7.86, "degrees_from_the_normal": 55, "turned_by_degrees": 81, "cost_of_the_rest_of_its_way_when_taken_out_eV": 0.03}], "greatest_kinetic_energy_of_one_of_the_slab's_atoms_eV": {"Pt": {"in_the_trajectory": 2.79, "from_a_head-on_collision_of_two_free_atoms": 13.75}}, "where_the_energy_is_at_the_end_eV": {"the_motion_of_all_that_left": 7.86, "the_motion_of_all_that_stayed": 2.61, "potential_energy": 2.34, "taken_up_by_friction": 1.49, "lost_by_the_total's_error": -0.01}, "some_steps": {"columns": ["fs", "the projectile's depth, Å", "its kinetic energy, eV", "its nearest atom, Å", "the slab's kinetic energy, eV", "the potential energy, eV"], "rows": [[1.3, -4.23, 14.37, "Pt 4.44", 0.0, -0.07], [16.5, -3.73, 14.41, "Pt 3.85", 0.0, -0.11], [30.6, -3.27, 14.42, "Pt 3.34", 0.0, -0.12], [44.7, -2.81, 14.29, "Pt 2.89", 0.0, 0.01], [59.0, -2.35, 13.63, "Pt 2.53", 0.01, 0.66], [73.9, -1.93, 11.93, "Pt 2.36", 0.12, 2.25], [90.4, -1.59, 8.12, "Pt 2.09", 0.99, 5.21], [94.1, -1.55, 7.25, "Pt 2.08", 1.51, 5.57], [131.2, -1.81, 7.43, "Pt 2.54", 3.58, 3.27], [188.6, -2.89, 8.02, "Pt 3.12", 2.38, 3.77], [245.5, -4.03, 7.94, "Pt 4.23", 1.83, 3.89], [283.6, -4.78, 7.89, "Pt 4.76", 2.25, 3.3], [324.6, null, null, null, 2.47, 2.71]]}}, "the_hardest_collision": {"about": "The step with the greatest force on the projectile, before anything had left. Its potential energy counts from the slab at rest and the projectile far away, and is a single point in each method on r²SCAN's structures. ", "fs": 94.1, "depth_Å": -1.55, "nearest_atom": "Pt", "distance_Å": 2.08, "r²SCAN_force_eV_per_Å": 17.2, "the_projectile's_kinetic_energy_eV": 7.25, "potential_energy_eV": {"r²SCAN": 5.57, "r²SCAN+rVV10": 5.22, "PBEsol": 4.79, "RPBE": 6.57}, "the_methods'_spread": "1.78 eV, which is 12% of the impact's energy", "potential_energy_in_tests_eV": {"r²SCAN with a cutoff of 600 eV": 5.57}}, "starting_structure": {"about": "36 atoms at and beneath the first contact, relaxed in r²SCAN. All places are in Cartesian Å, with x and y from the aim, and z from the host's top. The line of flight crosses x = y = 0 at z = 2.00.", "cell": [[14.422, 2.776, 0.0], [-9.615, 11.102, 0.0], [0.0, 0.0, 23.0]], "atoms": ["Pt -1.45 2.14 0.00", "Pt -1.46 -0.64 0.00", "Pt 0.95 -2.03 0.00", "Pt 3.35 2.14 0.00", "Pt -3.86 0.75 0.00", "Pt 3.35 4.91 0.00", "Pt -3.86 3.53 0.00", "Pt 0.95 6.30 0.00", "Pt 3.35 -3.41 0.00", "Pt 5.76 0.75 0.00", "Pt 0.95 0.75 0.00", "Pt 0.95 3.53 0.00", "Pt 3.35 -0.64 0.00", "Pt -1.45 4.91 0.00", "Pt -1.45 -3.41 0.00", "Pt -3.86 -2.03 0.00", "Pt 0.15 2.14 -2.33", "Pt 0.15 -0.63 -2.33", "Pt 2.55 0.75 -2.33", "Pt -2.25 0.75 -2.33", "Pt 2.55 3.53 -2.33", "Pt -2.26 3.53 -2.33", "Pt 2.55 -2.02 -2.33", "Pt 0.15 4.92 -2.33", "Pt -2.25 -2.02 -2.33", "Pt 0.15 -3.41 -2.33", "Pt 4.96 2.14 -2.33", "Pt 4.96 -0.63 -2.33", "Pt -4.66 2.14 -2.33", "Pt -4.66 -0.64 -2.33", "Pt -0.65 0.76 -4.62", "Pt 1.75 2.14 -4.62", "Pt 1.75 -0.63 -4.62", "Pt -0.65 3.53 -4.62", "Pt -0.65 -2.02 -4.62", "Pt -3.05 2.14 -4.62"]}, "run_times": ["r²SCAN relaxation in VASP (140 atoms): 4,048 s on 32 vCPUs (AMD EPYC).", "single points of a free atom or molecule in VASP, in several spin states (r²SCAN), 2 runs (1 atoms): 43 to 139 s each on 16 vCPUs (AMD EPYC).", "a leg of a r²SCAN trajectory in VASP, 2 runs (141 atoms): 2,254 to 12,571 s each on 32 vCPUs (AMD EPYC).", "single points in VASP (r²SCAN, r²SCAN+rVV10, PBEsol, RPBE), 2 runs (140 to 141 atoms): 759 to 1,139 s each on 32 vCPUs (AMD EPYC, Intel Xeon).", "single points of a free atom or molecule in VASP, in several spin states (r²SCAN, r²SCAN+rVV10, PBEsol, RPBE) (1 atoms): 111 s on 16 vCPUs (AMD EPYC).", "r²SCAN single point in VASP, with Bader's charges by critic2 (140 atoms): 1,088 s on 32 vCPUs (Intel Xeon).", "single point in VASP (r²SCAN), 2 runs (140 to 141 atoms): 1,152 to 1,710 s each on 32 vCPUs (AMD EPYC)."]}